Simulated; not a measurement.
{"material": "amorphous Zr₀.₉Ti₀.₁O₁.₂₂N₀.₅₂ on GaN", "family": "amorphous insulators on GaN and silicon carbide", "design": {"channel": "GaN", "host": "Zr", "guest": "Ti", "share": 0.1, "nitrogen": 0.3}, "what": "one periodic stack of amorphous Zr₀.₉Ti₀.₁O₁.₂₂N₀.₅₂ and GaN(0001), with two interfaces", "formula": "Ga120Ti4Zr36H18N144O53", "method": "Quenched from the melt with the learned potential PET-MAD, and partly relaxed in r²SCAN with the channel's inner planes held. The barriers use this stack's line-up, HSE06 edges for the channel, and dielectric-dependent PBE0 edges for the vibrating glass. The channel is two mirrored halves, whose backs are capped with hydrogen and face each other across a gap.", "check_against_measurements": {"summary": "Barriers for holes were compared with 18 photoemission values from three groups, mostly of simple oxides on GaN. A change of insulator within one group's values was 0.63 eV off, against 1.03 eV for predicting no change, but among the metal oxides alone it was hardly better than predicting no change. Barriers for electrons failed the same check (1.6 eV off, no better than no change), and oxynitrides, the interface's own dipole and the other properties are unchecked.", "properties": {"barrier for holes": {"bar": "missed, with an error in a change of 0.63 eV, where 0.5 was allowed and predicting no change gives 1.03", "least_change_taken_as_resolved": "0.65 eV"}}, "failed": {"barrier for electrons": "an error in a change of 1.63 eV, against a bar of 0.50 and 1.60 for predicting no change"}}, "known_limit": "Against 12 measured cases on GaN and SiC, ten of this method's conduction edges were within about 0.8 eV, as often high as low. MgO's was about 3 eV too low, and that of an oxide of Al and Ti 1.5 eV too high. So a change in the barrier for electrons between insulators was no better than predicting none.", "caveats": ["By our own rule, a cell is partly crystallised if its cations' strongest Bragg peak is over half a perfect crystal's. Glassy ones have 0.15 to 0.4 of it, and some lie between.", "The hybrid's gaps of these glasses can miss those of real films by about 2 eV either way. Silica's is 9.9 eV against a measured 8.9 (Afanas'ev and Stesmans, 2000), and MgO's barriers on GaN are 2.3 eV for holes and 0.1 for electrons, against a measured 1.2 and 2.8 (Supardan and colleagues, 2019)."], "against_photoemission": "This very pair wasn't compared. In the check's ZrO₂ on GaN, the insulator's conduction edge over the channel's valence edge is 0.32 eV below one group's measured value, and the barrier for holes is 0.75 eV above one group's measured value. Nitrogen moves the valence edge, and this design may miss by another amount.", "quench_ps": 13.8, "partly_crystallised": false, "strongest_bragg_peak_of_the_cations": 0.375, "barriers_ev": {"electrons": 0.821, "holes": -0.143}, "r2scan_gap_at_one_k_point_ev": 2.177, "largest_force_left_ev_angstrom": 0.037, "structure_from_learned_potential": {"lattice_angstrom": [[9.567, 5.524, 0.0], [-9.567, 5.524, 0.0], [0.0, 0.0, 45.181]], "sites_fractional": [["Ga", 0.0045, 0.5033, 0.6228], ["Ga", 0.18, 0.8447, 0.6255], ["Ga", 0.0051, 0.0094, 0.6254], ["Ga", 0.1713, 0.3401, 0.6207], ["Ga", 0.3349, 0.6712, 0.6229], ["Ga", 0.3369, 0.1745, 0.6185], ["Ga", 0.5032, 0.5042, 0.6191], ["Ga", 0.6649, 0.8332, 0.6202], ["Ga", 0.51, 0.0042, 0.6191], ["Ga", 0.6674, 0.3333, 0.6161], ["Ga", 0.8398, 0.6724, 0.6134], ["Ga", 0.8388, 0.1685, 0.6208], ["N", 0.1691, 0.6734, 0.6086], ["N", 0.3419, 0.0076, 0.6068], ["N", 0.1669, 0.1705, 0.6064], ["N", 0.3376, 0.5072, 0.6069], ["N", 0.4994, 0.8317, 0.6059], ["N", 0.5035, 0.3395, 0.6047], ["N", 0.6717, 0.6705, 0.6057], ["N", 0.8358, 0.9998, 0.608], ["N", 0.6752, 0.1696, 0.6051], ["N", 0.8382, 0.5039, 0.6062], ["N", 0.0087, 0.8419, 0.6094], ["N", 0.0018, 0.3369, 0.6066], ["Ga", 0.1674, 0.6681, 0.5648], ["Ga", 0.3343, 0.0005, 0.5637], ["Ga", 0.166, 0.1672, 0.5636], ["Ga", 0.3331, 0.5012, 0.5637], ["Ga", 0.499, 0.8321, 0.5632], ["Ga", 0.4995, 0.3338, 0.5622], ["Ga", 0.6659, 0.6671, 0.5623], ["Ga", 0.8344, 0.0002, 0.5642], ["Ga", 0.6679, 0.1658, 0.5625], ["Ga", 0.835, 0.4996, 0.5624], ["Ga", 0.0045, 0.8378, 0.564], ["Ga", 0.0001, 0.3337, 0.5637], ["N", 0.0, 0.5, 0.5494], ["N", 0.1667, 0.8333, 0.5494], ["N", 0.0, 0.0, 0.5494], ["N", 0.1667, 0.3333, 0.5494], ["N", 0.3333, 0.6667, 0.5494], ["N", 0.3333, 0.1667, 0.5494], ["N", 0.5, 0.5, 0.5494], ["N", 0.6667, 0.8333, 0.5494], ["N", 0.5, 0.0, 0.5494], ["N", 0.6667, 0.3333, 0.5494], ["N", 0.8333, 0.6667, 0.5494], ["N", 0.8333, 0.1667, 0.5494], ["Ga", 0.0, 0.5, 0.506], ["Ga", 0.1667, 0.8333, 0.506], ["Ga", 0.0, 0.0, 0.506], ["Ga", 0.1667, 0.3333, 0.506], ["Ga", 0.3333, 0.6667, 0.506], ["Ga", 0.3333, 0.1667, 0.506], ["Ga", 0.5, 0.5, 0.506], ["Ga", 0.6667, 0.8333, 0.506], ["Ga", 0.5, 0.0, 0.506], ["Ga", 0.6667, 0.3333, 0.506], ["Ga", 0.8333, 0.6667, 0.506], ["Ga", 0.8333, 0.1667, 0.506], ["N", 0.1667, 0.6667, 0.4919], ["N", 0.3333, 1.0, 0.4919], ["N", 0.1667, 0.1667, 0.4919], ["N", 0.3333, 0.5, 0.4919], ["N", 0.5, 0.8333, 0.4919], ["N", 0.5, 0.3333, 0.4919], ["N", 0.6667, 0.6667, 0.4919], ["N", 0.8333, 1.0, 0.4919], ["N", 0.6667, 0.1667, 0.4919], ["N", 0.8333, 0.5, 0.4919], ["N", 0.0, 0.8333, 0.4919], ["N", 1.0, 0.3333, 0.4919], ["Ga", 0.1667, 0.6667, 0.4486], ["Ga", 0.3333, 1.0, 0.4486], ["Ga", 0.1667, 0.1667, 0.4486], ["Ga", 0.3333, 0.5, 0.4486], ["Ga", 0.5, 0.8333, 0.4486], ["Ga", 0.5, 0.3333, 0.4486], ["Ga", 0.6667, 0.6667, 0.4486], ["Ga", 0.8333, 1.0, 0.4486], ["Ga", 0.6667, 0.1667, 0.4486], ["Ga", 0.8333, 0.5, 0.4486], ["Ga", 0.0, 0.8333, 0.4486], ["Ga", 1.0, 0.3333, 0.4486], ["N", 0.0, 0.5, 0.4344], ["N", 0.1667, 0.8333, 0.4344], ["N", 0.0, 0.0, 0.4344], ["N", 0.1667, 0.3333, 0.4344], ["N", 0.3333, 0.6667, 0.4344], ["N", 0.3333, 0.1667, 0.4344], ["N", 0.5, 0.5, 0.4344], ["N", 0.6667, 0.8333, 0.4344], ["N", 0.5, 0.0, 0.4344], ["N", 0.6667, 0.3333, 0.4344], ["N", 0.8333, 0.6667, 0.4344], ["N", 0.8333, 0.1667, 0.4344], ["Ga", 0.0, 0.5, 0.3911], ["Ga", 0.1667, 0.8333, 0.3911], ["Ga", 0.0, 0.0, 0.3911], ["Ga", 0.1667, 0.3333, 0.3911], ["Ga", 0.3333, 0.6667, 0.3911], ["Ga", 0.3333, 0.1667, 0.3911], ["Ga", 0.5, 0.5, 0.3911], ["Ga", 0.6667, 0.8333, 0.3911], ["Ga", 0.5, 0.0, 0.3911], ["Ga", 0.6667, 0.3333, 0.3911], ["Ga", 0.8333, 0.6667, 0.3911], ["Ga", 0.8333, 0.1667, 0.3911], ["N", 0.1667, 0.6667, 0.3769], ["N", 0.3333, 1.0, 0.3769], ["N", 0.1667, 0.1667, 0.3769], ["N", 0.3333, 0.5, 0.3769], ["N", 0.5, 0.8333, 0.3769], ["N", 0.5, 0.3333, 0.3769], ["N", 0.6667, 0.6667, 0.3769], ["N", 0.8333, 1.0, 0.3769], ["N", 0.6667, 0.1667, 0.3769], ["N", 0.8333, 0.5, 0.3769], ["N", 0.0, 0.8333, 0.3769], ["N", 1.0, 0.3333, 0.3769], ["H", 0.3333, 1.0, 0.3543], ["H", 0.1667, 0.1667, 0.3543], ["H", 0.3333, 0.5, 0.3543], ["H", 0.5, 0.8333, 0.3543], ["H", 0.6667, 0.6667, 0.3543], ["H", 0.6667, 0.1667, 0.3543], ["H", 0.8333, 0.5, 0.3543], ["H", 0.0, 0.8333, 0.3543], ["H", 1.0, 0.3333, 0.3543], ["Ga", 0.9948, 0.4991, 0.0013], ["Ga", 0.1604, 0.83, 0.999], ["Ga", 0.9968, 0.9975, 0.0005], ["Ga", 0.1618, 0.3343, 0.0025], ["Ga", 0.3252, 0.6611, 0.0007], ["Ga", 0.3303, 0.163, 0.0007], ["Ga", 0.4934, 0.4968, 0.9995], ["Ga", 0.6579, 0.8265, 0.9993], ["Ga", 0.4937, 0.9952, 0.9996], ["Ga", 0.6572, 0.3282, 0.0025], ["Ga", 0.8244, 0.6648, 0.0001], ["Ga", 0.8316, 0.1642, 0.9997], ["N", 0.1603, 0.6649, 0.0145], ["N", 0.3279, 0.9952, 0.0142], ["N", 0.1635, 0.165, 0.0139], ["N", 0.3294, 0.4983, 0.0152], ["N", 0.4939, 0.8299, 0.0142], ["N", 0.4933, 0.3306, 0.0151], ["N", 0.6591, 0.663, 0.0146], ["N", 0.8276, 0.9955, 0.0128], ["N", 0.6626, 0.1614, 0.0135], ["N", 0.8262, 0.4981, 0.0139], ["N", 0.9945, 0.8305, 0.0141], ["N", 0.9929, 0.3318, 0.0152], ["Ga", 0.1664, 0.667, 0.0576], ["Ga", 0.3328, 0.999, 0.0574], ["Ga", 0.1666, 0.1663, 0.0576], ["Ga", 0.3337, 0.5003, 0.0579], ["Ga", 0.4995, 0.833, 0.0573], ["Ga", 0.4989, 0.3334, 0.058], ["Ga", 0.6657, 0.6663, 0.0574], ["Ga", 0.8323, 0.9991, 0.057], ["Ga", 0.6662, 0.1653, 0.0574], ["Ga", 0.8328, 0.5004, 0.0576], ["Ga", 0.9997, 0.8329, 0.0573], ["Ga", 0.9989, 0.3332, 0.0581], ["N", 0.0, 0.5, 0.0716], ["N", 0.1667, 0.8333, 0.0716], ["N", 0.0, 0.0, 0.0716], ["N", 0.1667, 0.3333, 0.0716], ["N", 0.3333, 0.6667, 0.0716], ["N", 0.3333, 0.1667, 0.0716], ["N", 0.5, 0.5, 0.0716], ["N", 0.6667, 0.8333, 0.0716], ["N", 0.5, 0.0, 0.0716], ["N", 0.6667, 0.3333, 0.0716], ["N", 0.8333, 0.6667, 0.0716], ["N", 0.8333, 0.1667, 0.0716], ["Ga", 0.0, 0.5, 0.115], ["Ga", 0.1667, 0.8333, 0.115], ["Ga", 0.0, 0.0, 0.115], ["Ga", 0.1667, 0.3333, 0.115], ["Ga", 0.3333, 0.6667, 0.115], ["Ga", 0.3333, 0.1667, 0.115], ["Ga", 0.5, 0.5, 0.115], ["Ga", 0.6667, 0.8333, 0.115], ["Ga", 0.5, 0.0, 0.115], ["Ga", 0.6667, 0.3333, 0.115], ["Ga", 0.8333, 0.6667, 0.115], ["Ga", 0.8333, 0.1667, 0.115], ["N", 0.1667, 0.6667, 0.1291], ["N", 0.3333, 1.0, 0.1291], ["N", 0.1667, 0.1667, 0.1291], ["N", 0.3333, 0.5, 0.1291], ["N", 0.5, 0.8333, 0.1291], ["N", 0.5, 0.3333, 0.1291], ["N", 0.6667, 0.6667, 0.1291], ["N", 0.8333, 1.0, 0.1291], ["N", 0.6667, 0.1667, 0.1291], ["N", 0.8333, 0.5, 0.1291], ["N", 0.0, 0.8333, 0.1291], ["N", 1.0, 0.3333, 0.1291], ["Ga", 0.1667, 0.6667, 0.1725], ["Ga", 0.3333, 1.0, 0.1725], ["Ga", 0.1667, 0.1667, 0.1725], ["Ga", 0.3333, 0.5, 0.1725], ["Ga", 0.5, 0.8333, 0.1725], ["Ga", 0.5, 0.3333, 0.1725], ["Ga", 0.6667, 0.6667, 0.1725], ["Ga", 0.8333, 1.0, 0.1725], ["Ga", 0.6667, 0.1667, 0.1725], ["Ga", 0.8333, 0.5, 0.1725], ["Ga", 0.0, 0.8333, 0.1725], ["Ga", 1.0, 0.3333, 0.1725], ["N", 0.0, 0.5, 0.1866], ["N", 0.1667, 0.8333, 0.1866], ["N", 0.0, 0.0, 0.1866], ["N", 0.1667, 0.3333, 0.1866], ["N", 0.3333, 0.6667, 0.1866], ["N", 0.3333, 0.1667, 0.1866], ["N", 0.5, 0.5, 0.1866], ["N", 0.6667, 0.8333, 0.1866], ["N", 0.5, 0.0, 0.1866], ["N", 0.6667, 0.3333, 0.1866], ["N", 0.8333, 0.6667, 0.1866], ["N", 0.8333, 0.1667, 0.1866], ["Ga", 0.0, 0.5, 0.2299], ["Ga", 0.1667, 0.8333, 0.2299], ["Ga", 0.0, 0.0, 0.2299], ["Ga", 0.1667, 0.3333, 0.2299], ["Ga", 0.3333, 0.6667, 0.2299], ["Ga", 0.3333, 0.1667, 0.2299], ["Ga", 0.5, 0.5, 0.2299], ["Ga", 0.6667, 0.8333, 0.2299], ["Ga", 0.5, 0.0, 0.2299], ["Ga", 0.6667, 0.3333, 0.2299], ["Ga", 0.8333, 0.6667, 0.2299], ["Ga", 0.8333, 0.1667, 0.2299], ["N", 0.1667, 0.6667, 0.2441], ["N", 0.3333, 1.0, 0.2441], ["N", 0.1667, 0.1667, 0.2441], ["N", 0.3333, 0.5, 0.2441], ["N", 0.5, 0.8333, 0.2441], ["N", 0.5, 0.3333, 0.2441], ["N", 0.6667, 0.6667, 0.2441], ["N", 0.8333, 1.0, 0.2441], ["N", 0.6667, 0.1667, 0.2441], ["N", 0.8333, 0.5, 0.2441], ["N", 0.0, 0.8333, 0.2441], ["N", 1.0, 0.3333, 0.2441], ["H", 0.3333, 1.0, 0.2667], ["H", 0.1667, 0.1667, 0.2667], ["H", 0.3333, 0.5, 0.2667], ["H", 0.5, 0.8333, 0.2667], ["H", 0.6667, 0.6667, 0.2667], ["H", 0.6667, 0.1667, 0.2667], ["H", 0.8333, 0.5, 0.2667], ["H", 0.0, 0.8333, 0.2667], ["H", 1.0, 0.3333, 0.2667], ["Zr", 0.9773, 0.8259, 0.934], ["Zr", 0.4363, 0.8115, 0.7543], ["O", 0.8544, 0.1846, 0.9579], ["Zr", 0.9804, 0.901, 0.8051], ["N", 0.471, 0.6478, 0.7607], ["N", 0.8969, 0.6607, 0.8362], ["N", 0.6695, 0.6543, 0.863], ["N", 0.7413, 0.022, 0.854], ["Zr", 0.1189, 0.7723, 0.7508], ["Zr", 0.4719, 0.4687, 0.8585], ["N", 0.467, 0.8128, 0.8089], ["O", 0.1471, 0.9549, 0.7288], ["O", 0.0071, 0.6207, 0.7208], ["O", 0.6804, 0.1107, 0.7106], ["O", 0.3465, 0.5511, 0.8498], ["O", 0.2749, 0.7854, 0.7212], ["Zr", 0.1539, 0.503, 0.8619], ["N", 0.0292, 0.0461, 0.6668], ["O", 0.493, 0.4711, 0.7134], ["N", 0.21, 0.2455, 0.9183], ["Ti", 0.4582, 0.7944, 0.9405], ["O", 0.9584, 0.5825, 0.7737], ["O", 0.415, 0.2875, 0.7616], ["Zr", 0.6357, 0.6459, 0.9274], ["Zr", 0.8135, 0.3285, 0.9405], ["O", 0.3825, 0.9737, 0.7685], ["O", 0.2405, 0.7074, 0.7772], ["O", 0.614, 0.3822, 0.854], ["O", 0.5134, 0.8408, 0.7087], ["N", 0.7869, 0.3094, 0.8973], ["Zr", 0.4691, 0.1678, 0.8572], ["O", 0.8893, 0.0526, 0.724], ["Zr", 0.1368, 0.1493, 0.8779], ["O", 0.345, 0.2145, 0.6586], ["Zr", 0.7911, 0.4925, 0.7469], ["Zr", 0.4859, 0.169, 0.751], ["O", 0.6207, 0.8003, 0.9586], ["N", 0.9448, 0.1102, 0.9004], ["O", 0.1479, 0.9659, 0.9037], ["N", 0.9867, 0.4899, 0.6644], ["O", 0.2864, 0.9773, 0.8513], ["Zr", 0.717, 0.9588, 0.6917], ["N", 0.9277, 0.8498, 0.7595], ["O", 0.813, 0.6895, 0.9594], ["N", 0.3066, 0.6466, 0.9585], ["O", 0.2425, 0.3875, 0.7815], ["Zr", 0.8013, 0.8802, 0.8669], ["N", 0.1509, 0.4936, 0.9062], ["Ti", 0.7124, 0.6393, 0.8233], ["O", 0.657, 0.9599, 0.7636], ["Zr", 0.3686, 0.5912, 0.8021], ["O", 0.6438, 0.3095, 0.9608], ["O", 0.1315, 0.4843, 0.8123], ["O", 0.3337, 0.6774, 0.665], ["O", 0.3346, 0.2485, 0.8546], ["Zr", 0.874, 0.2087, 0.8732], ["O", 0.8117, 0.8186, 0.9097], ["O", 0.1825, 0.7088, 0.8455], ["Zr", 0.2986, 0.4642, 0.9312], ["Zr", 0.3204, 0.9873, 0.9323], ["Zr", 0.8052, 0.4997, 0.8773], ["O", 0.4554, 0.4519, 0.9032], ["O", 0.5178, 0.5122, 0.6599], ["Zr", 0.0239, 0.599, 0.8145], ["O", 0.9775, 0.5022, 0.9593], ["O", 0.1212, 0.8326, 0.7996], ["N", 0.9917, 0.6772, 0.9014], ["N", 0.1788, 0.2079, 0.7194], ["N", 0.2303, 0.8965, 0.6659], ["O", 0.7184, 0.4249, 0.7054], ["O", 0.95, 0.3264, 0.717], ["O", 0.279, 0.5237, 0.7129], ["O", 0.8444, 0.1639, 0.6637], ["Zr", 0.0473, 0.2231, 0.6886], ["O", 0.3555, 0.1536, 0.9599], ["Zr", 0.6555, 0.9995, 0.8125], ["O", 0.323, 0.8194, 0.9134], ["O", 0.6507, 0.3091, 0.6563], ["Zr", 0.7012, 0.7574, 0.759], ["Zr", 0.8012, 0.1766, 0.7477], ["O", 0.8702, 0.1857, 0.7924], ["Zr", 0.5188, 0.34, 0.684], ["N", 0.0763, 0.2773, 0.8517], ["Ti", 0.0358, 0.1713, 0.9379], ["Zr", 0.154, 0.5915, 0.6944], ["Zr", 0.326, 0.3886, 0.7417], ["Zr", 0.0904, 0.8229, 0.8668], ["O", 0.5558, 0.9974, 0.6582], ["N", 0.7645, 0.8204, 0.8109], ["N", 0.4306, 0.1355, 0.7063], ["Zr", 0.4891, 0.6375, 0.6911], ["O", 0.4791, 0.6831, 0.9127], ["O", 0.0724, 0.0983, 0.7852], ["N", 0.1456, 0.8279, 0.9568], ["O", 0.6883, 0.7682, 0.7143], ["O", 0.702, 0.5816, 0.7698], ["Zr", 0.816, 0.3299, 0.6832], ["Ti", 0.0352, 0.0308, 0.7445], ["Zr", 0.2042, 0.053, 0.6871], ["O", 0.1412, 0.3409, 0.9621], ["O", 0.4752, 0.9697, 0.958], ["Zr", 0.4121, 0.9455, 0.6888], ["O", 0.9408, 0.4453, 0.8509], ["N", 0.5314, 0.0846, 0.8228], ["Zr", 0.1355, 0.6454, 0.9305], ["N", 0.703, 0.2871, 0.7584], ["O", 0.5141, 0.5286, 0.814], ["N", 0.4832, 0.4815, 0.9579], ["O", 0.4533, 0.1548, 0.9032], ["O", 0.6445, 0.8042, 0.6606], ["Zr", 0.0681, 0.2738, 0.8064], ["O", 0.693, 0.4884, 0.9158], ["Zr", 0.494, 0.3255, 0.9333], ["O", 0.0061, 0.0089, 0.9583], ["O", 0.1674, 0.3659, 0.6606], ["N", 0.0066, 0.9536, 0.8524], ["Zr", 0.3375, 0.8963, 0.8136]]}, "structure_after_r2scan": {"lattice_angstrom": [[9.567, 5.524, 0.0], [-9.567, 5.524, 0.0], [0.0, 0.0, 45.181]], "sites_fractional": [["Ga", 0.0031, 0.5005, 0.6235], ["Ga", 0.1792, 0.8424, 0.6254], ["Ga", 0.0054, 0.0079, 0.6256], ["Ga", 0.1708, 0.338, 0.6208], ["Ga", 0.3339, 0.6689, 0.6235], ["Ga", 0.3364, 0.1724, 0.6188], ["Ga", 0.5026, 0.5023, 0.6194], ["Ga", 0.6642, 0.8316, 0.6205], ["Ga", 0.5091, 0.0025, 0.6194], ["Ga", 0.6671, 0.3317, 0.6162], ["Ga", 0.8388, 0.6705, 0.614], ["Ga", 0.8385, 0.1659, 0.6209], ["N", 0.1682, 0.6706, 0.6088], ["N", 0.3416, 0.0061, 0.6068], ["N", 0.1673, 0.1693, 0.6064], ["N", 0.3371, 0.5057, 0.6069], ["N", 0.4986, 0.8299, 0.6061], ["N", 0.503, 0.3378, 0.6048], ["N", 0.6709, 0.6689, 0.6058], ["N", 0.8353, 0.9976, 0.6079], ["N", 0.6749, 0.1677, 0.6051], ["N", 0.8376, 0.5024, 0.6063], ["N", 0.0081, 0.84, 0.6093], ["N", 0.0016, 0.3348, 0.6067], ["Ga", 0.1673, 0.6676, 0.5651], ["Ga", 0.3343, 0.0004, 0.5639], ["Ga", 0.1659, 0.1672, 0.5638], ["Ga", 0.333, 0.5011, 0.5639], ["Ga", 0.4988, 0.8319, 0.5635], ["Ga", 0.4994, 0.3336, 0.5624], ["Ga", 0.6659, 0.6671, 0.5626], ["Ga", 0.8343, 1.0, 0.5644], ["Ga", 0.6679, 0.1655, 0.5627], ["Ga", 0.8351, 0.4996, 0.5627], ["Ga", 0.0043, 0.8375, 0.5643], ["Ga", 0.0001, 0.3335, 0.5639], ["N", 0.0, 0.5, 0.5494], ["N", 0.1667, 0.8333, 0.5494], ["N", 0.0, 0.0, 0.5494], ["N", 0.1667, 0.3333, 0.5494], ["N", 0.3333, 0.6667, 0.5494], ["N", 0.3333, 0.1667, 0.5494], ["N", 0.5, 0.5, 0.5494], ["N", 0.6667, 0.8333, 0.5494], ["N", 0.5, 0.0, 0.5494], ["N", 0.6667, 0.3333, 0.5494], ["N", 0.8333, 0.6667, 0.5494], ["N", 0.8333, 0.1667, 0.5494], ["Ga", 0.0, 0.5, 0.506], ["Ga", 0.1667, 0.8333, 0.506], ["Ga", 0.0, 0.0, 0.506], ["Ga", 0.1667, 0.3333, 0.506], ["Ga", 0.3333, 0.6667, 0.506], ["Ga", 0.3333, 0.1667, 0.506], ["Ga", 0.5, 0.5, 0.506], ["Ga", 0.6667, 0.8333, 0.506], ["Ga", 0.5, 0.0, 0.506], ["Ga", 0.6667, 0.3333, 0.506], ["Ga", 0.8333, 0.6667, 0.506], ["Ga", 0.8333, 0.1667, 0.506], ["N", 0.1667, 0.6667, 0.4919], ["N", 0.3333, 1.0, 0.4919], ["N", 0.1667, 0.1667, 0.4919], ["N", 0.3333, 0.5, 0.4919], ["N", 0.5, 0.8333, 0.4919], ["N", 0.5, 0.3333, 0.4919], ["N", 0.6667, 0.6667, 0.4919], ["N", 0.8333, 1.0, 0.4919], ["N", 0.6667, 0.1667, 0.4919], ["N", 0.8333, 0.5, 0.4919], ["N", 0.0, 0.8333, 0.4919], ["N", 1.0, 0.3333, 0.4919], ["Ga", 0.1667, 0.6667, 0.4486], ["Ga", 0.3333, 1.0, 0.4486], ["Ga", 0.1667, 0.1667, 0.4486], ["Ga", 0.3333, 0.5, 0.4486], ["Ga", 0.5, 0.8333, 0.4486], ["Ga", 0.5, 0.3333, 0.4486], ["Ga", 0.6667, 0.6667, 0.4486], ["Ga", 0.8333, 1.0, 0.4486], ["Ga", 0.6667, 0.1667, 0.4486], ["Ga", 0.8333, 0.5, 0.4486], ["Ga", 0.0, 0.8333, 0.4486], ["Ga", 1.0, 0.3333, 0.4486], ["N", 0.0, 0.5, 0.4344], ["N", 0.1667, 0.8333, 0.4344], ["N", 0.0, 0.0, 0.4344], ["N", 0.1667, 0.3333, 0.4344], ["N", 0.3333, 0.6667, 0.4344], ["N", 0.3333, 0.1667, 0.4344], ["N", 0.5, 0.5, 0.4344], ["N", 0.6667, 0.8333, 0.4344], ["N", 0.5, 0.0, 0.4344], ["N", 0.6667, 0.3333, 0.4344], ["N", 0.8333, 0.6667, 0.4344], ["N", 0.8333, 0.1667, 0.4344], ["Ga", 0.0, 0.5, 0.3911], ["Ga", 0.1667, 0.8333, 0.3911], ["Ga", 0.0, 0.0, 0.3911], ["Ga", 0.1667, 0.3333, 0.3911], ["Ga", 0.3333, 0.6667, 0.3911], ["Ga", 0.3333, 0.1667, 0.3911], ["Ga", 0.5, 0.5, 0.3911], ["Ga", 0.6667, 0.8333, 0.3911], ["Ga", 0.5, 0.0, 0.3911], ["Ga", 0.6667, 0.3333, 0.3911], ["Ga", 0.8333, 0.6667, 0.3911], ["Ga", 0.8333, 0.1667, 0.3911], ["N", 0.1667, 0.6667, 0.3769], ["N", 0.3333, 1.0, 0.3769], ["N", 0.1667, 0.1667, 0.3769], ["N", 0.3333, 0.5, 0.3769], ["N", 0.5, 0.8333, 0.3769], ["N", 0.5, 0.3333, 0.3769], ["N", 0.6667, 0.6667, 0.3769], ["N", 0.8333, 1.0, 0.3769], ["N", 0.6667, 0.1667, 0.3769], ["N", 0.8333, 0.5, 0.3769], ["N", 0.0, 0.8333, 0.3769], ["N", 1.0, 0.3333, 0.3769], ["H", 0.3333, 1.0, 0.3543], ["H", 0.1667, 0.1667, 0.3543], ["H", 0.3333, 0.5, 0.3543], ["H", 0.5, 0.8333, 0.3543], ["H", 0.6667, 0.6667, 0.3543], ["H", 0.6667, 0.1667, 0.3543], ["H", 0.8333, 0.5, 0.3543], ["H", 0.0, 0.8333, 0.3543], ["H", 1.0, 0.3333, 0.3543], ["Ga", 0.9973, 0.5, 0.0014], ["Ga", 0.163, 0.8307, 0.9988], ["Ga", 0.9993, 0.9987, 0.0004], ["Ga", 0.164, 0.335, 0.0024], ["Ga", 0.3276, 0.6616, 0.0005], ["Ga", 0.333, 0.1635, 0.0006], ["Ga", 0.4962, 0.4976, 0.9991], ["Ga", 0.6604, 0.8271, 0.9989], ["Ga", 0.4962, 0.9954, 0.9996], ["Ga", 0.6593, 0.3287, 0.0026], ["Ga", 0.8266, 0.6657, 0.9999], ["Ga", 0.8338, 0.1648, 0.9997], ["N", 0.1626, 0.6654, 0.0146], ["N", 0.3305, 0.9959, 0.0143], ["N", 0.166, 0.1659, 0.014], ["N", 0.3317, 0.4986, 0.0152], ["N", 0.4964, 0.8302, 0.0143], ["N", 0.4956, 0.3311, 0.0152], ["N", 0.6617, 0.664, 0.0146], ["N", 0.8299, 0.9962, 0.0129], ["N", 0.6648, 0.1619, 0.0138], ["N", 0.8284, 0.499, 0.014], ["N", 0.9966, 0.8315, 0.0141], ["N", 0.9953, 0.3326, 0.0153], ["Ga", 0.1666, 0.6671, 0.0575], ["Ga", 0.333, 0.9991, 0.0573], ["Ga", 0.167, 0.1665, 0.0574], ["Ga", 0.334, 0.5004, 0.0578], ["Ga", 0.4997, 0.833, 0.0572], ["Ga", 0.499, 0.3335, 0.0578], ["Ga", 0.6658, 0.6664, 0.0573], ["Ga", 0.8324, 0.9991, 0.0569], ["Ga", 0.6663, 0.1652, 0.0573], ["Ga", 0.833, 0.5007, 0.0575], ["Ga", 0.9998, 0.833, 0.0572], ["Ga", 0.9992, 0.3334, 0.058], ["N", 0.0, 0.5, 0.0716], ["N", 0.1667, 0.8333, 0.0716], ["N", 0.0, 0.0, 0.0716], ["N", 0.1667, 0.3333, 0.0716], ["N", 0.3333, 0.6667, 0.0716], ["N", 0.3333, 0.1667, 0.0716], ["N", 0.5, 0.5, 0.0716], ["N", 0.6667, 0.8333, 0.0716], ["N", 0.5, 0.0, 0.0716], ["N", 0.6667, 0.3333, 0.0716], ["N", 0.8333, 0.6667, 0.0716], ["N", 0.8333, 0.1667, 0.0716], ["Ga", 0.0, 0.5, 0.115], ["Ga", 0.1667, 0.8333, 0.115], ["Ga", 0.0, 0.0, 0.115], ["Ga", 0.1667, 0.3333, 0.115], ["Ga", 0.3333, 0.6667, 0.115], ["Ga", 0.3333, 0.1667, 0.115], ["Ga", 0.5, 0.5, 0.115], ["Ga", 0.6667, 0.8333, 0.115], ["Ga", 0.5, 0.0, 0.115], ["Ga", 0.6667, 0.3333, 0.115], ["Ga", 0.8333, 0.6667, 0.115], ["Ga", 0.8333, 0.1667, 0.115], ["N", 0.1667, 0.6667, 0.1291], ["N", 0.3333, 1.0, 0.1291], ["N", 0.1667, 0.1667, 0.1291], ["N", 0.3333, 0.5, 0.1291], ["N", 0.5, 0.8333, 0.1291], ["N", 0.5, 0.3333, 0.1291], ["N", 0.6667, 0.6667, 0.1291], ["N", 0.8333, 1.0, 0.1291], ["N", 0.6667, 0.1667, 0.1291], ["N", 0.8333, 0.5, 0.1291], ["N", 0.0, 0.8333, 0.1291], ["N", 1.0, 0.3333, 0.1291], ["Ga", 0.1667, 0.6667, 0.1725], ["Ga", 0.3333, 1.0, 0.1725], ["Ga", 0.1667, 0.1667, 0.1725], ["Ga", 0.3333, 0.5, 0.1725], ["Ga", 0.5, 0.8333, 0.1725], ["Ga", 0.5, 0.3333, 0.1725], ["Ga", 0.6667, 0.6667, 0.1725], ["Ga", 0.8333, 1.0, 0.1725], ["Ga", 0.6667, 0.1667, 0.1725], ["Ga", 0.8333, 0.5, 0.1725], ["Ga", 0.0, 0.8333, 0.1725], ["Ga", 1.0, 0.3333, 0.1725], ["N", 0.0, 0.5, 0.1866], ["N", 0.1667, 0.8333, 0.1866], ["N", 0.0, 0.0, 0.1866], ["N", 0.1667, 0.3333, 0.1866], ["N", 0.3333, 0.6667, 0.1866], ["N", 0.3333, 0.1667, 0.1866], ["N", 0.5, 0.5, 0.1866], ["N", 0.6667, 0.8333, 0.1866], ["N", 0.5, 0.0, 0.1866], ["N", 0.6667, 0.3333, 0.1866], ["N", 0.8333, 0.6667, 0.1866], ["N", 0.8333, 0.1667, 0.1866], ["Ga", 0.0, 0.5, 0.2299], ["Ga", 0.1667, 0.8333, 0.2299], ["Ga", 0.0, 0.0, 0.2299], ["Ga", 0.1667, 0.3333, 0.2299], ["Ga", 0.3333, 0.6667, 0.2299], ["Ga", 0.3333, 0.1667, 0.2299], ["Ga", 0.5, 0.5, 0.2299], ["Ga", 0.6667, 0.8333, 0.2299], ["Ga", 0.5, 0.0, 0.2299], ["Ga", 0.6667, 0.3333, 0.2299], ["Ga", 0.8333, 0.6667, 0.2299], ["Ga", 0.8333, 0.1667, 0.2299], ["N", 0.1667, 0.6667, 0.2441], ["N", 0.3333, 1.0, 0.2441], ["N", 0.1667, 0.1667, 0.2441], ["N", 0.3333, 0.5, 0.2441], ["N", 0.5, 0.8333, 0.2441], ["N", 0.5, 0.3333, 0.2441], ["N", 0.6667, 0.6667, 0.2441], ["N", 0.8333, 1.0, 0.2441], ["N", 0.6667, 0.1667, 0.2441], ["N", 0.8333, 0.5, 0.2441], ["N", 0.0, 0.8333, 0.2441], ["N", 1.0, 0.3333, 0.2441], ["H", 0.3333, 1.0, 0.2667], ["H", 0.1667, 0.1667, 0.2667], ["H", 0.3333, 0.5, 0.2667], ["H", 0.5, 0.8333, 0.2667], ["H", 0.6667, 0.6667, 0.2667], ["H", 0.6667, 0.1667, 0.2667], ["H", 0.8333, 0.5, 0.2667], ["H", 0.0, 0.8333, 0.2667], ["H", 1.0, 0.3333, 0.2667], ["Zr", 0.9837, 0.8283, 0.9342], ["Zr", 0.4393, 0.8094, 0.7544], ["O", 0.8586, 0.1871, 0.9584], ["Zr", 0.9863, 0.9019, 0.8058], ["N", 0.4754, 0.6475, 0.761], ["N", 0.9075, 0.662, 0.8379], ["N", 0.6782, 0.6579, 0.8663], ["N", 0.7512, 0.0288, 0.8543], ["Zr", 0.1222, 0.7708, 0.7518], ["Zr", 0.4768, 0.4647, 0.8588], ["N", 0.4737, 0.8125, 0.809], ["O", 0.1474, 0.9496, 0.7289], ["O", 0.0079, 0.6126, 0.722], ["O", 0.6872, 0.1102, 0.7104], ["O", 0.3554, 0.5511, 0.8501], ["O", 0.2733, 0.7771, 0.7217], ["Zr", 0.1634, 0.5064, 0.8622], ["N", 0.028, 0.0399, 0.667], ["O", 0.4924, 0.466, 0.7132], ["N", 0.2196, 0.2466, 0.9188], ["Ti", 0.4628, 0.794, 0.9404], ["O", 0.9596, 0.5897, 0.7753], ["O", 0.418, 0.2825, 0.7616], ["Zr", 0.6436, 0.6477, 0.9262], ["Zr", 0.8178, 0.33, 0.9412], ["O", 0.3847, 0.9715, 0.7683], ["O", 0.2447, 0.7072, 0.7781], ["O", 0.6229, 0.385, 0.8547], ["O", 0.515, 0.8378, 0.7088], ["N", 0.7958, 0.3119, 0.8979], ["Zr", 0.4801, 0.1686, 0.8577], ["O", 0.8915, 0.0481, 0.7241], ["Zr", 0.1447, 0.1502, 0.878], ["O", 0.344, 0.2082, 0.6588], ["Zr", 0.8007, 0.4884, 0.7462], ["Zr", 0.4918, 0.1668, 0.7511], ["O", 0.6252, 0.8022, 0.9586], ["N", 0.9531, 0.112, 0.9001], ["O", 0.1547, 0.9669, 0.9043], ["N", 0.984, 0.482, 0.6648], ["O", 0.2976, 0.9793, 0.8524], ["Zr", 0.7189, 0.9537, 0.6924], ["N", 0.931, 0.8463, 0.7606], ["O", 0.8186, 0.6917, 0.9595], ["N", 0.3121, 0.6471, 0.9587], ["O", 0.2531, 0.3881, 0.7824], ["Zr", 0.8122, 0.8896, 0.8682], ["N", 0.1557, 0.4928, 0.9065], ["Ti", 0.722, 0.6443, 0.8273], ["O", 0.6602, 0.9613, 0.7638], ["Zr", 0.3784, 0.5928, 0.8028], ["O", 0.6477, 0.3105, 0.9614], ["O", 0.1389, 0.4849, 0.8126], ["O", 0.3309, 0.6715, 0.6654], ["O", 0.3441, 0.249, 0.8551], ["Zr", 0.884, 0.2149, 0.8732], ["O", 0.8201, 0.8259, 0.9109], ["O", 0.1917, 0.7104, 0.846], ["Zr", 0.3067, 0.4667, 0.9311], ["Zr", 0.3275, 0.988, 0.9326], ["Zr", 0.815, 0.501, 0.8782], ["O", 0.4627, 0.4534, 0.9034], ["O", 0.5174, 0.508, 0.6598], ["Zr", 0.0323, 0.6, 0.8151], ["O", 0.9832, 0.504, 0.9597], ["O", 0.1294, 0.8352, 0.8006], ["N", 0.9984, 0.6791, 0.902], ["N", 0.1782, 0.2031, 0.7198], ["N", 0.2269, 0.8894, 0.6659], ["O", 0.715, 0.4145, 0.7057], ["O", 0.9558, 0.3263, 0.7167], ["O", 0.2801, 0.5173, 0.7134], ["O", 0.844, 0.1576, 0.6633], ["Zr", 0.048, 0.219, 0.6889], ["O", 0.3614, 0.1542, 0.9602], ["Zr", 0.6632, 0.9999, 0.8128], ["O", 0.3281, 0.8193, 0.9136], ["O", 0.6523, 0.3082, 0.6562], ["Zr", 0.7039, 0.7488, 0.7588], ["Zr", 0.8058, 0.173, 0.7484], ["O", 0.8775, 0.186, 0.7925], ["Zr", 0.5184, 0.3353, 0.6842], ["N", 0.0873, 0.2798, 0.8519], ["Ti", 0.0457, 0.1742, 0.9379], ["Zr", 0.1485, 0.579, 0.6955], ["Zr", 0.3276, 0.383, 0.7421], ["Zr", 0.0998, 0.825, 0.8673], ["O", 0.5517, 0.995, 0.6584], ["N", 0.772, 0.8217, 0.813], ["N", 0.4315, 0.1289, 0.7062], ["Zr", 0.4894, 0.6327, 0.6914], ["O", 0.4824, 0.6818, 0.9128], ["O", 0.0764, 0.0971, 0.7851], ["N", 0.1516, 0.8284, 0.9569], ["O", 0.689, 0.7635, 0.7144], ["O", 0.6983, 0.5715, 0.7646], ["Zr", 0.811, 0.3188, 0.6834], ["Ti", 0.0369, 0.0261, 0.7448], ["Zr", 0.2015, 0.0449, 0.6871], ["O", 0.148, 0.3426, 0.9621], ["O", 0.4799, 0.9692, 0.9584], ["Zr", 0.4078, 0.9368, 0.6888], ["O", 0.9499, 0.4452, 0.8518], ["N", 0.5383, 0.0834, 0.8229], ["Zr", 0.1402, 0.6454, 0.9306], ["N", 0.7099, 0.2836, 0.7591], ["O", 0.529, 0.5341, 0.8152], ["N", 0.489, 0.4835, 0.9578], ["O", 0.4614, 0.1554, 0.9039], ["O", 0.6447, 0.8016, 0.6607], ["Zr", 0.0761, 0.2745, 0.8066], ["O", 0.6989, 0.4876, 0.9164], ["Zr", 0.4997, 0.3262, 0.9334], ["O", 0.0135, 0.0124, 0.9586], ["O", 0.1689, 0.3592, 0.6608], ["N", 0.0157, 0.9561, 0.8531], ["Zr", 0.3448, 0.8968, 0.814]]}, "definitions": "The barrier for holes is the channel's valence edge less the insulator's, and that for electrons is the insulator's conduction edge less the channel's. By our own rule, the glass's valence edge passes over one filled level for every 20 anions, which in oxides usually puts it 0.2 to 0.7 eV under the highest, and with nitrogen can put it further. Its conduction edge passes over up to as many empty levels that are spread over fewer than ten atoms.", "run_times": ["r²SCAN and HSE06 on the channel's crystal (4 atoms): 11 s on 16 vCPUs (Intel Xeon).", "melt, quench and vibrations of the glass with PET-MAD, 6 runs (104 atoms): 777 to 2,066 s each on 4 vCPUs (AMD EPYC, Intel Xeon).", "r²SCAN relaxation of the glass in the DFT code, 6 runs (104 atoms): 247 to 752 s each on 16 vCPUs (AMD EPYC, Intel Xeon).", "levels of the glass in the DFT code, once with HSE06 and twice with dielectric-dependent PBE0, 6 runs (104 atoms): 214 to 901 s each on 16 vCPUs (AMD EPYC, Intel Xeon).", "melt and quench of the insulator on the channel with PET-MAD, 10 runs (285 atoms): 660 to 2,384 s each on 16 vCPUs (AMD EPYC, Intel Xeon).", "r²SCAN relaxation of the stack in the DFT code, 10 runs (375 atoms): 342 to 733 s each on 16 vCPUs (AMD EPYC, Intel Xeon)."]}